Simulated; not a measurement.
{"material": "P-3m1 PtTe₂(0001) on C2/m NbAs₂(20-1)", "family": "joints between two conductors", "design": {"substrate": "NbAs2", "film": "PtTe2", "fit": 1}, "method": "One abrupt interface between two stoichiometric slabs in vacuum, at 0 K, with the film strained to the substrate. Indices are on the axes of each space group's standard setting. Each crystal was relaxed beforehand in r²SCAN+rVV10 in VASP. The learned potential PET-MAD ranked its faces and endings, and with D3 chose the arrangement, and but for magnetic metals and some other magnets set the film's thinning and inner displacements and each slab's far face, which DFT holds as they are. r²SCAN+rVV10 in our DFT code (PAW, 480 eV, dipole correction) relaxed up to 6 Å on each side of the interface, and the same atoms of each slab alone, for up to three pairs of endings. The values are those of the pair with the highest work of separation less the cost of its two cuts, which is the potential's less what the bare slabs gain in DFT.", "check_against_measurements": {"summary": "The works were compared with published values for 30 pairs. The 6 pairs of solid elements, whose values rest on estimated surface energies, were 0.27 J/m² off (root mean square), but the 24 of a metal on a carbide, nitride or boride, mostly measured as liquid drops and then raised by 28% (the median by which the solid metals' calculated surface energies exceed their liquids' measured surface tensions), were 1.3 J/m² too high on average, and their differences hardly beat predicting none (1.15 against 1.26 J/m²). The work functions of 41 faces, nearly all of elements, were 0.31 eV off, and 0.11 eV too low on average. Works between other compounds, and the distance, are unchecked. About a fifth of the library was added after this comparison: most of its magnets, ordered alloys and semimetals, every crystal of over 24 atoms, and those with Pr, Nd or a noble gas.", "properties": {"work of separation": {"bar": "missed, with an error in a change of 1.18 J/m², against a bar of 0.45 and 1.44 for predicting no change", "least_change_taken_as_resolved": "1.45 J/m²"}, "contact potential": {"bar": "missed, with an error in a change of 0.41 eV, against a bar of 0.30 and 0.82 for predicting no change", "least_change_taken_as_resolved": "0.45 eV"}}}, "warnings": ["Nothing tests how far the two crystals would react in time, or whether this interface could be grown. Other faces, endings or oxygen contents can give very different values."], "caution": "Some of these results are doubtful; see the notes after them.", "substrate": {"formula": "NbAs2", "space_group": "C2/m", "lattice_lengths_A": [9.362, 3.405, 7.82], "face": "(20-1)", "cells_in_the_ending": 1, "outer_planes_before_relaxing": "As₂, Nb at 0.8 Å, Nb at 1.9 Å, As₂ at 2.6 Å", "on_the_relaxed_bare_face": "each element's outermost atom lies at a depth of 0.0 Å for As and 0.8 Å for Nb", "bare_work_function_eV": 5.06}, "film": {"formula": "PtTe2", "space_group": "P-3m1", "lattice_lengths_A": [4.042, 4.042, 5.304], "face": "(0001)", "cells_in_the_ending": 1, "outer_planes_before_relaxing": "Te, Pt at 1.4 Å, Te at 2.7 Å", "on_the_relaxed_bare_face": "each element's outermost atom lies at a depth of 0.0 Å for Te and 1.4 Å for Pt", "note": "The lattice lengths are the unstrained crystal's, and the bare levels the strained film's.", "bare_work_function_eV": 4.45}, "fit": "7 cells of PtTe₂(0001) on 4 of NbAs₂(20-1), with [1-100] along [010], in 93.4 Å² and 135 atoms; the film is strained by −2.8% and −3.0% in the plane and +5.1% along its normal", "values": {"work_of_separation_J_per_m2": 0.68, "shortest_distance_across_A": 2.72, "contact_potential_eV": -0.61}, "standard_errors": {}, "definitions": {"work_of_separation_J_per_m2": "The energy to part the interface into two relaxed slabs, with the film still strained.", "shortest_distance_across_A": "The shortest distance between an atom of the substrate and one of the film.", "contact_potential_eV": "The film's work function less the substrate's, on the bare faces that join."}, "search": ["the learned potential PET-MAD, with D3's dispersion, relaxed 32 placings, and has a work of separation of 0.88 J/m² for this one", "NbAs₂ ends, before relaxing and in one cell of its face, in As₂, Nb at 0.8 Å, Nb at 1.9 Å, As₂ at 2.6 Å", "PtTe₂ ends, before relaxing and in one cell of its face, in Te, Pt at 1.4 Å, Te at 2.7 Å"], "other_endings": [], "bonding": "shortest distance across 2.72 Å (Te–As, the film's atom first); contacts within 1.17 times their covalent radii and 0.7 Å of both atoms' shortest: Te–As 4.3 per nm² at 2.72–3.00 Å, Te–Nb 2.1 per nm² at 3.27–3.40 Å", "structure": {"cell_A": [[6.809, 0.0, 0.0], [-3.404, 13.717, 0.0], [0.0, 0.0, 43.2]], "symbols": "As As Nb Nb As As As As Nb Nb As As As As Nb Nb As As As As Nb Nb As As As As Nb Nb As As As As Nb Nb As As As As Nb Nb As As As As Nb Nb As As As As Nb Nb As As As As Nb Nb As As As As Nb Nb As As As As Nb Nb As As Te Pt Te Te Pt Te Te Pt Te Te Pt Te Te Pt Te Te Pt Te Te Pt Te Te Pt Te Te Pt Te Te Pt Te Te Pt Te Te Pt Te Te Pt Te Te Pt Te Te Pt Te Te Pt Te Te Pt Te Te Pt Te Te Pt Te Te Pt Te Te Pt Te", "substrate_atoms": 72, "positions_from_the_learned_potential_A": [[0.0, 6.19, 7.37], [0.0, 2.37, 7.57], [1.7, 4.29, 8.17], [0.0, 0.28, 9.26], [1.7, 2.24, 9.83], [0.0, 5.13, 10.08], [1.7, 6.85, 11.96], [1.7, 2.92, 12.18], [0.0, 4.88, 12.78], [1.7, 0.85, 13.88], [-0.0, 2.81, 14.48], [1.7, 5.72, 14.69], [1.72, 0.6, 16.61], [-0.0, 3.47, 16.85], [1.67, 5.46, 17.4], [0.04, 1.41, 18.53], [1.71, 3.38, 19.11], [-0.05, 6.35, 19.28], [-1.7, 13.05, 7.37], [-1.7, 9.23, 7.57], [0.0, 11.15, 8.17], [-1.7, 7.13, 9.26], [-0.0, 9.1, 9.83], [-1.7, 11.99, 10.08], [0.0, 13.71, 11.96], [0.0, 9.77, 12.18], [-1.7, 11.73, 12.78], [-0.0, 7.7, 13.88], [-1.7, 9.66, 14.48], [0.01, 12.58, 14.69], [-0.01, 7.45, 16.57], [-1.68, 10.37, 16.8], [0.02, 12.33, 17.36], [-1.69, 8.29, 18.41], [-0.06, 10.24, 19.1], [-1.63, 13.22, 19.28], [3.41, 6.19, 7.37], [3.41, 2.37, 7.57], [5.11, 4.29, 8.17], [3.41, 0.28, 9.26], [5.11, 2.24, 9.83], [3.41, 5.13, 10.08], [5.11, 6.85, 11.96], [5.11, 2.92, 12.18], [3.4, 4.88, 12.78], [5.11, 0.85, 13.88], [3.4, 2.81, 14.48], [5.11, 5.73, 14.7], [5.13, 0.61, 16.62], [3.39, 3.48, 16.86], [5.1, 5.45, 17.39], [3.44, 1.44, 18.57], [5.2, 3.35, 19.08], [3.4, 6.44, 19.19], [1.71, 13.05, 7.37], [1.71, 9.23, 7.57], [3.4, 11.15, 8.17], [1.7, 7.13, 9.26], [3.4, 9.1, 9.83], [1.7, 11.99, 10.08], [3.4, 13.71, 11.96], [3.4, 9.77, 12.18], [1.7, 11.73, 12.78], [3.4, 7.7, 13.88], [1.7, 9.66, 14.48], [3.41, 12.6, 14.71], [3.38, 7.46, 16.58], [1.7, 10.34, 16.84], [3.43, 12.31, 17.43], [1.63, 8.3, 18.54], [3.38, 10.19, 19.09], [1.71, 13.21, 19.25], [-0.55, 6.28, 35.83], [5.12, 4.32, 34.38], [0.58, 4.32, 32.95], [-0.57, 6.29, 30.17], [5.1, 4.33, 28.75], [0.56, 4.32, 27.32], [-0.56, 6.27, 24.51], [5.1, 4.24, 23.1], [0.58, 4.33, 21.67], [-0.55, 10.2, 35.83], [-1.69, 8.24, 34.38], [0.58, 8.24, 32.95], [-0.57, 10.2, 30.17], [-1.7, 8.25, 28.75], [0.56, 8.24, 27.32], [-0.57, 10.21, 24.55], [-1.65, 8.25, 23.07], [0.76, 8.29, 21.63], [2.85, 8.24, 35.83], [1.71, 6.28, 34.38], [3.98, 6.28, 32.95], [2.84, 8.24, 30.17], [1.7, 6.29, 28.75], [3.97, 6.28, 27.32], [2.87, 8.24, 24.59], [1.73, 6.28, 23.14], [4.0, 6.23, 21.81], [2.85, 0.4, 35.83], [-1.69, 12.16, 34.38], [0.58, 12.16, 32.95], [2.84, 0.41, 30.17], [-1.7, 12.16, 28.75], [0.56, 12.16, 27.32], [2.77, 0.4, 24.64], [-1.76, 12.22, 23.18], [0.53, 12.13, 21.74], [2.85, 12.16, 35.83], [1.71, 10.2, 34.38], [3.98, 10.2, 32.95], [2.84, 12.16, 30.17], [1.7, 10.21, 28.75], [3.97, 10.2, 27.32], [2.79, 12.2, 24.67], [1.72, 10.23, 23.19], [3.96, 10.26, 21.78], [2.85, 4.32, 35.83], [1.71, 2.36, 34.38], [3.98, 2.36, 32.95], [2.84, 4.33, 30.17], [1.7, 2.37, 28.75], [3.97, 2.37, 27.32], [2.82, 4.28, 24.58], [1.64, 2.35, 23.15], [3.84, 2.23, 21.63], [-0.55, 2.36, 35.83], [5.12, 0.4, 34.38], [0.58, 0.4, 32.95], [-0.57, 2.37, 30.17], [5.1, 0.41, 28.75], [0.56, 0.41, 27.32], [6.2, 2.36, 24.6], [5.02, 0.39, 23.21], [0.41, 0.5, 21.71]], "relaxed_positions_A": [[0.0, 6.19, 7.37], [0.0, 2.37, 7.57], [1.7, 4.29, 8.17], [0.0, 0.28, 9.26], [1.7, 2.24, 9.83], [0.0, 5.13, 10.08], [1.7, 6.85, 11.96], [1.7, 2.92, 12.18], [0.0, 4.88, 12.78], [1.7, 0.85, 13.88], [0.0, 2.81, 14.48], [1.7, 5.73, 14.71], [1.72, 0.59, 16.61], [-0.01, 3.48, 16.85], [1.67, 5.45, 17.44], [0.02, 1.42, 18.51], [1.71, 3.36, 19.17], [-0.08, 6.34, 19.33], [-1.7, 13.05, 7.37], [-1.7, 9.23, 7.57], [0.0, 11.15, 8.17], [-1.7, 7.13, 9.26], [-0.0, 9.1, 9.83], [-1.7, 11.99, 10.08], [0.0, 13.71, 11.96], [0.0, 9.77, 12.18], [-1.7, 11.73, 12.78], [0.0, 7.7, 13.88], [-1.7, 9.66, 14.48], [0.0, 12.59, 14.7], [-0.01, 7.44, 16.59], [-1.68, 10.38, 16.83], [0.01, 12.34, 17.4], [-1.7, 8.3, 18.45], [-0.09, 10.24, 19.19], [-1.64, 13.2, 19.33], [3.41, 6.19, 7.37], [3.41, 2.37, 7.57], [5.11, 4.29, 8.17], [3.41, 0.28, 9.26], [5.11, 2.24, 9.83], [3.41, 5.13, 10.08], [5.11, 6.85, 11.96], [5.11, 2.92, 12.18], [3.4, 4.88, 12.78], [5.11, 0.85, 13.88], [3.4, 2.81, 14.48], [5.11, 5.74, 14.7], [5.12, 0.59, 16.61], [3.4, 3.49, 16.86], [5.1, 5.46, 17.39], [3.43, 1.44, 18.54], [5.17, 3.35, 19.16], [3.39, 6.42, 19.21], [1.71, 13.05, 7.37], [1.71, 9.23, 7.57], [3.4, 11.15, 8.17], [1.7, 7.13, 9.26], [3.4, 9.1, 9.83], [1.7, 11.99, 10.08], [3.4, 13.71, 11.96], [3.4, 9.77, 12.18], [1.7, 11.73, 12.78], [3.4, 7.7, 13.88], [1.7, 9.66, 14.48], [3.41, 12.6, 14.71], [3.37, 7.44, 16.6], [1.69, 10.36, 16.87], [3.42, 12.34, 17.43], [1.63, 8.31, 18.55], [3.35, 10.2, 19.09], [1.71, 13.22, 19.31], [-0.56, 6.27, 35.89], [5.11, 4.31, 34.44], [0.57, 4.31, 33.02], [-0.57, 6.27, 30.24], [5.1, 4.31, 28.81], [0.56, 4.31, 27.38], [-0.54, 6.25, 24.56], [5.09, 4.24, 23.24], [0.58, 4.28, 21.79], [-0.56, 10.19, 35.89], [-1.69, 8.23, 34.44], [0.57, 8.23, 33.02], [-0.57, 10.19, 30.24], [-1.71, 8.23, 28.81], [0.56, 8.23, 27.38], [-0.54, 10.17, 24.63], [-1.65, 8.24, 23.15], [0.76, 8.26, 21.7], [2.85, 8.23, 35.89], [1.71, 6.27, 34.44], [3.98, 6.27, 33.02], [2.83, 8.23, 30.24], [1.7, 6.27, 28.81], [3.97, 6.27, 27.38], [2.89, 8.22, 24.62], [1.75, 6.26, 23.21], [4.01, 6.2, 21.85], [2.85, 0.39, 35.89], [-1.69, 12.15, 34.44], [0.57, 12.15, 33.02], [2.83, 0.39, 30.24], [-1.71, 12.15, 28.81], [0.56, 12.15, 27.38], [2.79, 0.4, 24.78], [-1.74, 12.19, 23.35], [0.53, 12.16, 21.85], [2.85, 12.14, 35.89], [1.71, 10.19, 34.44], [3.98, 10.19, 33.02], [2.83, 12.15, 30.24], [1.7, 10.19, 28.81], [3.97, 10.19, 27.38], [2.79, 12.15, 24.76], [1.75, 10.21, 23.26], [4.0, 10.27, 21.85], [2.85, 4.31, 35.89], [1.71, 2.35, 34.44], [3.98, 2.35, 33.02], [2.83, 4.31, 30.24], [1.7, 2.35, 28.81], [3.97, 2.35, 27.38], [2.8, 4.29, 24.69], [1.65, 2.33, 23.31], [3.88, 2.24, 21.82], [-0.56, 2.35, 35.89], [5.11, 0.39, 34.44], [0.57, 0.39, 33.02], [-0.57, 2.35, 30.24], [5.1, 0.39, 28.81], [0.56, 0.39, 27.38], [6.2, 2.35, 24.73], [5.04, 0.37, 23.35], [0.46, 0.42, 21.88]], "largest_force_eV_per_A": 0.062}, "notes_on_the_results": {"warnings": ["NbAs₂ has few states at its Fermi level, which its faces, strain or doping can therefore move, and it's calculated without spin–orbit coupling."]}, "run_times": ["structure search with the learned potential PET-MAD and D3 (135 atoms): 115 s on 16 vCPUs (Intel Xeon).", "r²SCAN+rVV10 relaxation of a slab in our DFT code, 3 runs (63 to 135 atoms): 137 to 776 s each on 16 vCPUs (Intel Xeon).", "r²SCAN+rVV10 single point of a slab in our DFT code (135 atoms): 830 s on 60 vCPUs (Intel Xeon).", "r²SCAN+rVV10 single point of a slab in our DFT code, 2 runs (63 to 72 atoms): 244 to 245 s each on 16 vCPUs (AMD EPYC, Intel Xeon)."]}